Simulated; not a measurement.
{"formula": "Rb3Nb2Br9", "space_group": "P6_3/mmc", "property": "surface energy and band edges", "of": {"face": "(1 0 -1 0)", "termination": "Br, with half a plane of Rb at 0.13 Å and 4 Br at 1.24 Å beneath it as cut"}, "method": {"name": "r²SCAN+rVV10 on a slab, with HSE06 for the band edges that are marked so", "program": "dft", "known_error": "Magnets with a gap are untested, and on ten faces of other crystals ionisation energies were on average 0.8 eV too low in r²SCAN and 0.4 eV off in HSE06, and up to 1.7 and 1.1 too low."}, "notes": ["The slab was started in the crystal's magnetic order, and no other was tried at the face.", "The moments are sizes, for each element's outermost atoms, however deep those lie. Each is within a sphere whose radius is about 0.4 of its atom's shortest bond, so a change in that bond at the face changes the value by that alone.", "The cut isn't flat, but goes round some atoms.", "The cut breaks 14.9 Rb–Br (3.59 to 3.81 Å) bonds per nm², for the two new faces together.", "The slab's atoms weren't shaken in DFT, so any distortion that orders the orbitals at the face may have been missed. In our tests with a U on six faces whose ions have a choice of orbitals, shaking lowered two surface energies, by 12 and 23%.", "The slab is bare and stoichiometric. A learned potential (PET-OMat) chose its cut and starting positions, from which r²SCAN+rVV10 relaxed it, with its middle held. A reconstruction may have been missed.", "The remaining notes are on the crystal's structure and ground state.", "Without a U, the gap in r²SCAN+rVV10 of a compound with moments on an open d shell can be several times too narrow.", "r²SCAN+rVV10 can choose the wrong magnetic order, or give one to a crystal that really has none."], "caution": "Some of these results are doubtful; see the notes after them.", "structure": {"cell": {"a": 7.578, "c": 17.659}, "sites": [["Rb", "2b", 0, 0, 0.25], ["Rb", "4f", "1/3", "2/3", 0.0706], ["Nb", "4f", "1/3", "2/3", 0.6741], ["Br", "6h", 0.4903, 0.9806, 0.25], ["Br", "12k", 0.17, 0.34, 0.5908]], "relaxed_in": "r²SCAN+rVV10", "starting_structure": "a measured one from the Crystallography Open Database", "slab": {"atoms": 112, "thickness_A": 26.3, "surface_cell": {"a": 7.58, "b": 17.66, "gamma": 90.0}}}, "values": {"surface_energy_J_per_m2": 0.17, "ionisation_energy_eV": 4.53, "electron_affinity_eV": 3.83, "ionisation_energy_hse06_eV": 4.82, "electron_affinity_hse06_eV": 3.66, "gap_at_face_eV": 0.7, "tensile_surface_stress_averaged_over_directions_N_per_m": 0.0, "outer_atoms_move_out_from_slab_middle_A": {"Br": 0.0}, "moment_within_spheres_of_topmost_atoms_μB": {"Nb": 0.6}, "their_moment_within_spheres_in_the_crystal_μB": {"Nb": 0.59}}, "ground_state": {"method": "r²SCAN+rVV10", "program": "dft", "energy_above_hull_meV_per_atom": 0, "magnetic_order": "antiferromagnetic"}, "notes_on_the_results": {"notes": ["Those differ slightly, which adds to the error of any difference between the runs, and can by itself fail a check."]}, "run_times": {"this_property": ["The learned potential PET-OMat, first guess at the structure, which DFT may not use (56 atoms): 9 s on 4 vCPUs (AMD EPYC).", "The learned potential PET-OMat, screening and relaxations of candidate slabs, 5 runs: from 8 s (at most 96 atoms) to 12 min (at most 200 atoms, 7 faces) on 16 vCPUs, summing to 20 min.", "r²SCAN+rVV10 relaxation in a fixed cell, 4 runs (6 k-points, spin-polarised, cell with vacuum): from 97 s (56 atoms, 7 steps) to 3.8 min (112 atoms, 5 steps) on 16 vCPUs (AMD EPYC), summing to 9.9 min.", "r²SCAN+rVV10 relaxation in a fixed cell, 2 runs (4 k-points, spin-polarised, cell with vacuum, 5 steps): 2.7 min (112 atoms) and 6.9 min (168 atoms) on 32 vCPUs (AMD EPYC).", "r²SCAN+rVV10 single point, 11 runs (spin-polarised): from 32 s (56 atoms, 3 k-points, cell with vacuum) to 3.9 min (112 atoms, 4 k-points, cell with vacuum) on 16 vCPUs (AMD EPYC), summing to 19 min.", "r²SCAN+rVV10 single point (168 atoms, 4 k-points, spin-polarised, cell with vacuum): 3.6 min on 32 vCPUs (AMD EPYC).", "r²SCAN+rVV10 single point with band energies, 4 runs (spin-polarised): from 20 s (56 atoms, 4 k-points, bands at 1 k-point) to 6.8 min (112 atoms, 12 k-points, bands at 14 k-points, cell with vacuum) on 16 vCPUs (AMD EPYC), summing to 14 min.", "r²SCAN+rVV10 single point with band energies (168 atoms, 4 k-points, bands at 10 k-points, spin-polarised, cell with vacuum): 5.9 min on 32 vCPUs (AMD EPYC).", "HSE06 single point with band energies (56 atoms, 4 k-points, bands at 2 k-points, spin-polarised): 2.4 min on 32 vCPUs (Intel Xeon).", "PBEsol+U single point (56 atoms, 2 k-points, spin-polarised): 79 s on 4 vCPUs (AMD EPYC).", "HSE06 single point (56 atoms, 4 k-points, spin-polarised): 12 min on 32 vCPUs (AMD EPYC).", "HSE06 single point, 2 runs (56 atoms, spin-polarised, cell with vacuum): 18 min (3 k-points) and 29 min (6 k-points) on 16 vCPUs.", "HSE06 single point, out of memory (112 atoms, 2 k-points, spin-polarised, cell with vacuum): 8 s on 16 vCPUs (AMD EPYC).", "Together these used 47 vCPU-hours.", "These runs were for 3 cuts of its faces together."]}}